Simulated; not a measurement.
{"material": "amorphous Ge₂₂Sn₁₂Te₆₆", "nominal_atomic_percent": {"Ge": 22.0, "Sn": 12.0, "Te": 66.0}, "how_its_cells_were_made": "A learned potential (a NEP) cooled 6 melts of about 100 atoms (starting temperature 1200 K) at 0.7 K/ps, under 0.3 GPa, and another, PET-MAD, annealed them. VASP, in r²SCAN+rVV10 without spin, then relaxed each glass's atoms and volume at 0 K. The melts were cooled under a load, which was chosen to bring six trial glasses near their measured densities. So fast a quench leaves more disorder than a real glass has, and the composition may really crystallise or unmix.", "remarks": ["Some of these results are doubtful; see the notes after them."], "cell": "Number 1 of 5. One cell's values scatter about the glass's.", "atoms_in_the_cell": {"Ge": 22, "Sn": 12, "Te": 66}, "structure": {"method": "A learned potential's quench, last relaxed in r²SCAN+rVV10 by our DFT code.", "cubic_cell_side_angstrom": 14.916, "positions_angstrom": {"Ge": [[3.73, 2.59, 1.01], [12.53, 3.71, 6.4], [8.74, 6.52, 3.4], [0.69, 8.42, 13.76], [7.94, 11.8, 11.18], [14.65, 11.27, 8.44], [9.89, 12.86, 2.17], [4.34, 1.0, 9.94], [7.72, 12.16, 7.17], [14.47, 4.33, 9.3], [0.04, 8.69, 3.11], [6.12, 7.57, 8.44], [2.8, 1.18, 13.16], [2.41, 4.94, 5.68], [13.93, 1.74, 2.02], [14.02, 8.14, 7.15], [9.07, 0.65, 11.06], [12.71, 14.07, 5.14], [12.7, 0.51, 9.33], [11.09, 3.35, 11.74], [3.98, 4.41, 8.75], [8.22, 8.45, 11.24]], "Sn": [[11.42, 0.51, 14.17], [9.74, 5.42, 14.71], [5.85, 12.6, 1.9], [1.92, 5.64, 2.26], [12.36, 5.77, 3.29], [13.79, 4.73, 13.72], [6.91, 4.66, 11.33], [6.09, 5.44, 0.85], [2.95, 4.98, 12.84], [5.44, 1.54, 4.46], [14.08, 12.2, 12.12], [7.8, 9.43, 0.66]], "Te": [[7.73, 13.37, 13.33], [0.5, 11.29, 5.94], [0.56, 6.42, 11.87], [3.25, 2.31, 6.31], [10.39, 7.66, 1.67], [0.39, 13.97, 5.37], [11.99, 1.34, 3.89], [12.72, 10.42, 0.7], [2.25, 2.46, 10.77], [3.46, 12.31, 3.33], [11.45, 5.91, 12.31], [12.83, 8.51, 4.68], [13.02, 8.99, 13.21], [3.73, 14.4, 7.86], [9.35, 0.54, 2.31], [5.19, 5.76, 6.66], [13.88, 14.24, 0.82], [1.19, 1.96, 3.6], [5.22, 2.97, 13.78], [3.63, 6.98, 0.15], [3.82, 12.15, 9.67], [13.36, 2.16, 12.33], [14.35, 2.12, 7.66], [7.71, 13.63, 9.29], [0.08, 13.56, 9.64], [8.12, 13.93, 5.24], [10.17, 12.34, 14.49], [12.56, 5.99, 8.06], [9.35, 1.19, 6.48], [1.72, 10.49, 12.07], [3.02, 0.23, 1.95], [0.98, 13.83, 13.79], [10.06, 10.3, 11.41], [5.16, 10.88, 14.71], [12.03, 3.45, 1.04], [10.36, 2.59, 9.38], [9.09, 2.48, 13.23], [8.02, 11.3, 3.22], [7.62, 3.34, 5.6], [8.74, 3.9, 3.0], [1.57, 5.72, 8.11], [6.14, 9.95, 10.63], [8.53, 6.47, 9.51], [6.71, 0.26, 1.18], [9.53, 10.23, 7.04], [7.6, 7.1, 13.45], [2.27, 8.1, 4.35], [0.49, 10.72, 1.44], [6.4, 2.45, 9.28], [5.56, 11.05, 6.12], [3.53, 9.9, 7.92], [7.4, 8.69, 6.11], [14.29, 6.83, 1.31], [11.46, 13.84, 7.43], [9.73, 6.79, 5.77], [12.46, 9.88, 8.6], [4.55, 6.36, 10.72], [4.53, 14.25, 11.96], [4.67, 4.04, 3.02], [1.36, 3.46, 0.11], [6.45, 7.73, 2.79], [3.6, 9.65, 2.12], [11.24, 13.94, 11.52], [11.9, 12.04, 3.65], [14.62, 4.35, 4.74], [1.13, 9.26, 9.61]]}}, "density": {"method": "The volume that VASP's r²SCAN+rVV10 gave after the learned potential's quench.", "known_error": "It was about 4% under the measured density in 32 chalcogenide glasses and films.", "g_per_cm3": 5.73}, "thermal_conductivity": {"method": "Calculated by the harmonic theory of Allen and Feldman, in r²SCAN+rVV10 without spin, by our plane-wave PAW DFT code. That relaxed the cell's atoms again at its volume, to 0.003 eV/Å, and found its force constants by perturbation theory, at 300 eV and Γ. They were interpolated to 4×4×4 wavevectors. The long-ranged forces of the Born charges are left out in this cell, where the filled and empty levels at that k-point, which may be a defect's, lie within 0.5 eV, and the levels there are smeared by 0.05 eV. A mode's diffusivity sums its couplings to the others by the heat flux, and we gave that sum's delta function a Gaussian's standard deviation of 0.28 meV, which is four spacings of the lower half of the modes. The modes have Bose–Einstein statistics, and the structure is frozen at every temperature. Anharmonicity, the long free paths of sound waves, any electrons' heat and a film's interfaces are left out.", "known_error": "It usually reads low, and it failed its check on changes. For about 35 chalcogenide glasses and films at room temperature, it gave a median of about 0.75 of the measured value, and 0.6 to 1.15 for eight in ten. Most bulk selenides read about 0.7, as did Ge₂Sb₂Te₅, the best-measured film, while one laboratory's films and two Te-rich glasses mostly read high. It followed the changes among bulk Ge–Ga–Se glasses, but among like tellurides it did worse than assuming none. Other temperatures are unchecked, and many such glasses soften or crystallise below 600 K.", "at_300_k_w_per_m_k": 0.149, "along_x_y_and_z_at_300_k_w_per_m_k": [0.143, 0.158, 0.147], "by_temperature_w_per_m_k": {"100 K": 0.141, "150 K": 0.146, "200 K": 0.148, "250 K": 0.149, "300 K": 0.149, "400 K": 0.15, "500 K": 0.15, "600 K": 0.15}}, "notes_on_the_results": {"remarks": ["1 of the 6 melts ended with crystallites or stacked layers, and is left out."]}, "run_times": ["r²SCAN+rVV10 relaxation, perturbation theory and Allen–Feldman sums in our DFT code (100 atoms): 2,573 s on 16 vCPUs (AMD EPYC)."]}